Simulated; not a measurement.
{"formula": "Tl2TeO2F4", "space_group": "C2/m", "property": "spin–orbit splittings at the band edges", "method": {"name": "r²SCAN with spin–orbit coupling", "program": "dft", "known_error": "In our tests on 11 semiconductors with no atom heavier than tellurium, r²SCAN's split-off energies were typically 5% under the measured ones (in Carrier and Wei, arXiv:cond-mat/0403409), while its gaps are usually too narrow, and its spin splittings have had only one test against measurement (Sakano et al., arXiv:1205.3005)."}, "notes": ["The bands, and so the gap, were made self-consistent with spin–orbit coupling, with no atom moved.", "The crystal has an inversion, which with time reversal keeps every level twofold, so no band's spins are split.", "Coordinates of k are in the reciprocal axes of the conventional cell.", "The remaining notes are on the crystal's structure and ground state.", "The gap in r²SCAN+rVV10 is typically 20 to 30% too narrow, by our tests."], "caution": "The crystal's structure or ground state is in some doubt; see the notes after the results.", "structure": {"cell": {"a": 10.564, "b": 5.757, "c": 4.824, "beta": 92.48}, "sites": [["Tl", "4i", 0.3134, 0, 0.6977], ["Te", "2a", 0, 0, 0], ["O", "4i", 0.1532, 0, 0.1863], ["F", "8j", 0.062, 0.2427, 0.7625]], "relaxed_in": "r²SCAN+rVV10", "starting_structure": "a calculated one, made by putting other elements into a structure from the Materials Project or the Crystallography Open Database and relaxing it with the learned potential PET-OMat"}, "values": {"r²SCAN_gap_without_the_coupling_eV": 3.18, "r²SCAN_gap_with_the_coupling_eV": 3.15, "valence_top_at": "zone-boundary point k = (0.5, 0.5, −0.5)", "conduction_bottom_at": "zone-boundary point k = (0, 0, 0.5)", "valence_spin_splitting_meV": 0, "valence_spin_splitting_coefficient_α_eV_Å": 0, "conduction_spin_splitting_meV": 0, "conduction_spin_splitting_coefficient_α_eV_Å": 0}, "ground_state": {"method": "r²SCAN+rVV10", "program": "dft", "energy_above_hull_meV_per_atom": 29, "magnetic_order": "none"}, "notes_on_the_results": {"notes": ["Without the coupling, neither edge is a threefold level that lies clear of the other bands, so no split-off energy is given.", "The remaining notes are on the crystal's structure and ground state.", "The crystal's strongest bonds, judged by their lengths, formed layers before its relaxation, and now form a three-dimensional network."]}, "run_times": {"this_property": ["r²SCAN single point, 2 runs (9 atoms): 7 s (72 k-points) and 23 s (256 k-points) on 4 vCPUs (Intel Xeon).", "r²SCAN single point with band energies, 4 runs (9 atoms, 72 k-points): from 7 s (bands at 30 k-points) to 23 s (bands at 121 k-points) on 4 vCPUs (Intel Xeon), summing to 52 s.", "r²SCAN+SOC single point with band energies (9 atoms, 72 k-points, with a search for the band edges over many further k-points): 12 s on 16 vCPUs (Intel Xeon).", "Together these used 8.7 vCPU-minutes."]}}